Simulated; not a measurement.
{"formula": "Se2O5", "space_group": "P2_1/c", "property": "point defect", "of": {"defect": "O vacancy", "site": ["O", "4e", 0.2082, 0.6098, 0.8777]}, "method": {"name": "DD-RSH-CAM supercell at one k-point, with the atoms held where r²SCAN+rVV10 left them after a search in PBEsol, and corrected for its size", "program": "VASP 6.6.1, with our DFT code for the band gap and the permittivities, and pydefect 0.10.1 for the correction", "known_error": "Seven anion vacancies' levels were 0.2 eV from measured ones on average."}, "notes": ["Only the nearest neighbours are listed, so longer bonds may be left out.", "In our tests on nine oxides of Zn, Cd or main-group metals, DD-RSH-CAM's gap was always wider than the measured one, by 0.7 eV on average. So this gap may be too wide, and levels may lie nearer one edge or both than is given.", "The remaining notes are on the crystal's structure and ground state.", "The gap in r²SCAN+rVV10 is typically 20 to 30% too narrow, by our tests."], "caution": "Some of these results are doubtful; see the notes after them.", "structure": {"cell": {"a": 4.494, "b": 6.956, "c": 13.59, "beta": 92.37}, "sites": [["Se", "4e", 0.0015, 0.2033, 0.1291], ["Se", "4e", 0.1483, 0.2483, 0.8618], ["O", "4e", 0.2082, 0.6098, 0.8777], ["O", "4e", 0.2073, 0.154, 0.0384], ["O", "4e", 0.2062, 0.7567, 0.6408], ["O", "4e", 0.2332, 0.5167, 0.3446], ["O", "4e", 0.2476, 0.2103, 0.2294]], "relaxed_in": "r²SCAN+rVV10", "starting_structure": "a measured one from the Crystallography Open Database"}, "values": {"host_band_gap_eV": 6.49, "stable_charges": [2, 0, -2], "transition_levels": [{"charges": "+2/0", "above_valence_band_eV": 1.95, "below_conduction_band_eV": 4.54}, {"charges": "0/-2", "above_valence_band_eV": 4.42, "below_conduction_band_eV": 2.07}]}, "ground_state": {"method": "r²SCAN+rVV10", "program": "our DFT code", "energy_above_hull_meV_per_atom": 80, "magnetic_order": "none"}, "notes_on_the_results": {"notes": ["From another starting structure this defect rearranged the whole cell, so a lower form exists, its energies are upper limits, and its levels may be wrong.", "Charges from +2 to −2 were calculated, in a supercell of 112 atoms whose images lie 11.4 Å apart. There, at one mean-value k-point, away from Γ, VASP relaxed about 17 defect structures with PBEsol, and then, with r²SCAN+rVV10, the best at each charge that the defect held. A relaxation stops, often at its first step in the second functional, once it is predicted to gain under 4 meV more in the first or 8 meV in the second, and that gain is counted. One that runs out of steps may have up to 50 meV left. The size correction (after Kumagai and Oba) uses a static permittivity of 3.0 to 14.2 by axis. Of three sites it is on the one that is lowest at a charge of 0, by 0.06 and 0.13 eV in PBEsol. Its other charges were started only there, and on another site its levels may differ. Of the five sites that O has, only three were calculated.", "VASP then ran DD-RSH-CAM on six of the defect's structures and on the perfect cell, with the atoms held. Those are the states that were stable in r²SCAN or might become so, and the hybrid hasn't tested any other charge. The valence-band top is the perfect cell's highest level, moved by r²SCAN's step from its k-point to the true top, and the gap of 6.5 eV is DD-RSH-CAM's by our DFT code. DD-RSH-CAM's share of exact exchange falls from 100% at short range to 29% at long range, which is the inverse of the crystal's electronic permittivity, and is half way between at 0.4 Å.", "As the Fermi level rises through the gap, the defect's charge goes from +2 to 0, then −2. (+2/0) lies 1.95 eV above the valence-band top and 4.54 eV below the conduction-band bottom. It takes more than one electron at once (negative U), and there the charge +1 lies 0.50 eV higher. (0/−2) lies 4.42 eV above the valence-band top and 2.07 eV below the conduction-band bottom. It takes more than one electron at once (negative U), and there the charge −1 lies 1.16 eV higher.", "Counting from the valence-band top, the study from r²SCAN+rVV10's energies, in HSE06's gap of 4.7 eV, has (+2/0) at 0.90 eV; (0/−2) at 2.80 eV. That puts (+2/0) 3.78 eV and (0/−2) 1.88 eV below HSE06's conduction-band bottom.", "At a charge of 0, its nearest Se (at first 1.61 Å away) moves about 0.2 Å inwards. At a charge of −2, one O atom nearby moves 1.3 Å, and then has 1 Se at 1.71 Å, while 2 other O atoms move 0.9 to 1.1 Å. At a charge of +2, one Se atom nearby moves 1.0 Å away from the site, and then has 4 O at 1.60 to 1.80 Å.", "At a charge of −2, DD-RSH-CAM leaves a force of 2.4 eV/Å, net of any in the perfect cell, on an atom, so that state might gain up to some tenths of an eV by relaxing.", "Where this defect's charge is −2, an atom has left its site, or a carrier lies some way off, so the defect has no clear centre. The size correction's point charge is then put at whichever of several places, among the defect's parts, makes the correction largest. One point charge describes so extended a defect only roughly, so that energy and its levels are less sure.", "At +2 the search also started with the cation that has lost its O bonded to another anion nearby. The sites were compared without such starts, which only the reported one had. Where that left a charge with several likely forms, r²SCAN+rVV10 relaxed each, and chose among them. At +1 the hybrid was also run on a form or spin that lay a little higher, and took the lower by its own energies. A lower form that none of the starts leads to isn't ruled out.", "The remark that a lower form exists rests on a run at a charge of −4, beyond the charges that were calculated here. So a further charge may be stable, but that doesn't show a lower form at any of these.", "The remaining notes are on the crystal's structure and ground state.", "Learned potentials relaxed some other structures of this formula and put them higher, and DFT didn't calculate them, so one may still be lower."]}, "run_times": {"this_property": ["Our DFT code, r²SCAN DFPT permittivity and Born charges with their ground state (28 atoms, 24 k-points, further k-points of its own for the field's response): 5 s on one H100 GPU.", "Our DFT code, RPA@r²SCAN dielectric matrix at one q-point with its ground state (28 atoms, 2 k-points, 1,771 empty bands, 150 eV screening cutoff): 48 s on 16 vCPUs (AMD EPYC).", "Our DFT code, DD-RSH-CAM single point (28 atoms, 18 k-points): 87 s on 16 vCPUs (AMD EPYC).", "Our DFT code, DD-RSH-CAM's screened stand-in single point with band energies (28 atoms, 18 k-points, bands at 4 k-points): 4.7 min on 16 vCPUs (AMD EPYC).", "Our DFT code, r²SCAN single point, 2 runs (28 atoms): 18 s (24 k-points) and 27 s (96 k-points) on 4 vCPUs (Intel Xeon 6975P-C).", "Our DFT code, r²SCAN single point with band energies (28 atoms, 24 k-points, bands at 59 k-points): 3 s on one H100 GPU.", "Our DFT code, r²SCAN single point with band energies, 4 runs (28 atoms): from 24 s (24 k-points, bands at 23 k-points) to 48 s (70 k-points, bands at 4 k-points) on 4 vCPUs (Intel Xeon), summing to 2.4 min.", "Our DFT code, HSE06 single point with band energies (28 atoms, 18 k-points, bands at 4 k-points): 2.5 min on 16 vCPUs (AMD EPYC).", "Our DFT code, r²SCAN DFPT Γ-point phonons, permittivity and Born charges with their ground state (28 atoms, 24 k-points, further k-points of its own for the field's response): 80 s on 16 vCPUs (AMD EPYC).", "pydefect, finite-size charge corrections, 22 runs: 2 to 5 s each on 4 vCPUs, summing to 71 s.", "Its runs, timed or not, include those on the perfect crystal, and the semilocal search for the defect's structures."]}}